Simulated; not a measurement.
{"formula": "V5MoCr6", "space_group": "Cmmm", "property": "magnetocrystalline anisotropy and orbital moments", "method": {"name": "r²SCAN with spin–orbit coupling, in the projected form, by second variation, summed by tetrahedra, without the spins' canting", "program": "dft", "known_error": "On 20 ferromagnetic metals in our tests, given their measured structures and orders, it had the measured easy direction for 16 and the anisotropy constant within a factor of two for 10, but another order can reverse its sign. r²SCAN has no unique form for spins that can tilt. On 60 random magnets with small cells, in the DFT code but with smearing, older PAW data and coarser k-meshes, the spin–orbit part in its multicollinear form, which we trust less, differed from the projected form's by a median of 21%, and had the other sign for 6."}, "notes": ["In the calculated order, spins are opposed in all of the Cr2–V3 pairs at 2.53 Å and in all of the Cr2–V2 pairs at 2.55 Å. An element's sites are numbered as they come in the structure. The real crystal's pattern can be another.", "The anisotropy is for 0 K, and includes the dipolar energy. We haven't tested the orbital moments against measurements.", "The remaining notes are on the crystal's structure and ground state.", "r²SCAN puts the magnetic metals Cr, Fe and Co too low in energy beside many of their compounds, so one that has been made can seem unstable, most of all where that element is among its competing phases.", "r²SCAN can give a metal moments that are too large, or that the real one lacks, and can choose the wrong order."], "caution": "Some of these results are doubtful; see the notes after them.", "structure": {"cell": {"a": 4.181, "b": 12.54, "c": 5.915}, "sites": [["V", "2a", 0, 0, 0], ["V", "4i", 0, 0.3331, 0], ["V", "4j", 0, 0.3301, 0.5], ["Mo", "2d", 0, 0, 0.5], ["Cr", "4l", 0, 0.5, 0.2487], ["Cr", "8n", 0, 0.1671, 0.2485]], "relaxed_in": "r²SCAN", "starting_structure": "a calculated one from the Alexandria database"}, "values": {"anisotropy_constant_MJ_per_m3": 0.0059, "anisotropy_energy_meV_per_magnetic_atom": 0.0005, "easy_axis": "c", "hard_axis": "b", "direction_is_clear_of_the_k_point_error": false, "spin_magnetisation_T": 0.25, "orbital_moments_μB": {"spins along c": {"V1": -0.016, "V2": -0.013, "V3": -0.016, "Mo": -0.009, "Cr1": -0.01, "Cr2": -0.008}, "spins along a": {"V1": -0.018, "V2": -0.013, "V3": -0.015, "Mo": -0.009, "Cr1": -0.007, "Cr2": -0.009}}}, "ground_state": {"method": "r²SCAN", "program": "dft", "energy_above_hull_meV_per_atom": 66, "magnetic_order": "ferrimagnetic"}, "notes_on_the_results": {"notes": ["Spin–orbit coupling is added to the collinear state by second variation. In r²SCAN the spin moments within atomic spheres are V1 −1.13, V2 −1.01, V3 −1.07, Mo −0.65, Cr1 1.58, Cr2 1.61 μB. The magnetic atoms are taken to be those of V1, V2, V3, Cr1 and Cr2.", "The easiest direction comes out as c. Spins along a cost 0.0005 meV per magnetic atom more, and along b, the hardest, 0.0064. The barrier between the first two is K = 0.0059 MJ/m³, to within about 0.0155 from the k-points and how they are summed. K is too near its error, so which direction is easier isn't settled.", "In meV per magnetic atom, the energy along a less that along c is made of +0.0013 from spin–orbit coupling in second variation with smearing, −0.0006 from removing the smearing and −0.0002 from the dipolar fields between the atoms (without a sample's shape). Half the change in each element's spin–orbit energy is V −0.0003, Mo +0.0016, Cr +0.0001. That splits what two elements cause together equally between them, and would add up to the first part if second order were exact.", "Orbital moments are means over a site's atoms, projected on orthogonalised (Löwdin) atomic orbitals, in second variation, and positive where parallel to the atom's spin.", "The anisotropy field 2|K|/M would be 0.060 T and the hardness 0.35, but no field, magnetic hardness or energy product is given as a value, since K's sign isn't settled.", "The dipolar part is summed over the spin density of the run without spin–orbit coupling. It leaves out each atom's field on itself, taking an atom to be all the points that lie nearest to it.", "In its projected form, r²SCAN sees the spin density only along the direction that is being tested, so a tilt of the spins away from that direction has no exchange field. Symmetry lets the spins cant when they lie along some of these directions. The projected form leaves out the energy of that canting, which can exceed the whole anisotropy, and reverse its sign.", "The finest k-mesh has 2,400 points. The directions' energies are summed on it by tetrahedra, which have no smearing but converge more slowly with the k-mesh. The density, the spin and orbital moments and the elements' shares have a Gaussian smearing of 0.1 eV. The PAW data and the cutoff, of 528 eV, are the defaults of the DFT code."]}, "run_times": {"this_property": ["r²SCAN single point (12 atoms, 300 k-points, spin-polarised): 96 s on 4 vCPUs (Intel Xeon).", "NumPy and SciPy, dipolar sum over the spin density: 13 s on 4 vCPUs (Intel Xeon).", "r²SCAN single point with force-theorem magnetic anisotropy, continued from the converged state (12 atoms, 300 k-points, 2,400-point k-mesh for the non-self-consistent bands, spin-polarised): 17 min on 4 vCPUs (Intel Xeon).", "Together these used 75 vCPU-minutes."]}}